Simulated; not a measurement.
{"formula": "CsLiPbCl4", "space_group": "P2_1/m", "property": "effective masses", "method": {"name": "r²SCAN+rVV10 without spin–orbit coupling or phonons, as the bare bands' conductivity masses, averaged over each edge's carriers at 300 K", "program": "The DFT code and BoltzTraP2 26.3.1", "known_error": "Without spin–orbit coupling, masses in compounds of Tl, Pb, Bi, Po or At can be far off, and in our tests on two lead chalcogenides were about four times the measured ones or more."}, "notes": ["A carrier's mass is the harmonic mean over directions.", "The distance to the next band is the least at one k-point, among the states within 0.1 eV of the edge.", "Spin–orbit coupling on its heavy atoms can change the masses markedly.", "Coordinates of k are in the reciprocal axes of the conventional cell.", "The remaining notes are on the crystal's structure and ground state.", "Without spin–orbit coupling, the gap in r²SCAN+rVV10 of a halide of Tl or Pb is typically about 10% too narrow.", "With spin–orbit coupling a gap in r²SCAN+rVV10 is usually too narrow, so it needn't be nearer the real one than the gap without."], "caution": "The crystal's structure or ground state is in some doubt; see the notes after the results.", "structure": {"cell": {"a": 6.44, "b": 6.975, "c": 10.015, "beta": 118.51}, "sites": [["Cs", "2e", 0.1533, 0.25, 0.4314], ["Li", "2e", 0.6666, 0.25, 0.8074], ["Pb", "2e", 0.2755, 0.25, 0.9568], ["Cl", "2e", 0.841, 0.25, 0.6557], ["Cl", "2e", 0.9347, 0.25, 0.0596], ["Cl", "4f", 0.4196, 0.5062, 0.781]], "relaxed_in": "r²SCAN+rVV10", "starting_structure": "a calculated one from the Alexandria database"}, "values": {"electron_mass_mₑ": 1.7, "electron_masses_by_direction_mₑ": {"along b": 0.96, "at 14° from c": 2.6, "at 14° from the normal to the bc plane": 3.0}, "electron_density_of_states_mass_mₑ": 2.8, "effective_density_of_conduction_states_at_300_K_per_cm3": 1.2e+20, "conduction_bottom_at": "near k = (0.5, 0.3, 0)", "distance_to_the_next_conduction_band_eV": 0.09, "hole_mass_mₑ": 2.8, "hole_masses_by_direction_mₑ": {"along b": 1.7, "at 11° from the normal to the ab plane": 3.4, "at 11° from a": 6.0}, "hole_density_of_states_mass_mₑ": 4.6, "effective_density_of_valence_states_at_300_K_per_cm3": 2.5e+20, "valence_top_at": "near k = (0, 0.3, 0.5)", "distance_to_the_next_valence_band_eV": 0.0}, "ground_state": {"method": "r²SCAN+rVV10", "program": "dft", "energy_above_hull_meV_per_atom": 25, "magnetic_order": "none"}, "notes_on_the_results": {"notes": ["The remaining notes are on the crystal's structure and ground state.", "The crystal's relaxation moved far from the starting structure."]}, "run_times": {"this_property": ["r²SCAN+rVV10 single point with band energies, 6 runs (14 atoms, 24 k-points): from 7 s (bands at 45 k-points) to 34 s (bands at 320 k-points) on 16 vCPUs (Intel Xeon), summing to 1.9 min.", "r²SCAN+rVV10 single point with band energies (14 atoms, 24 k-points, bands at 2 k-points): 11 s on 4 vCPUs (Intel Xeon).", "BoltzTraP2, band interpolation and Boltzmann transport (14 atoms, 5 bands, 718 irreducible k-points): 33 s on 4 vCPUs (AMD EPYC).", "Together these used 34 vCPU-minutes."]}}